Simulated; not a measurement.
{"material": "amorphous SiO₂/largely crystalline HfO₂ with an oxide layer of 50% Gd and 50% Sc, at 3.6×10¹⁴ cations/cm²", "family": "thinner and thicker dipole layers between amorphous silica and largely crystalline hafnia", "design": {"dopant": "Gd", "codopant": "Sc", "share": 50, "cations": 4}, "added_cations_1e14_per_cm2": {"Gd": 1.81, "Sc": 1.81}, "method": "Learned potentials made this structure. NEP89 quenched the two films, and PET-MAD relaxed them, and then, with every mass set to 25 u, melted the middle of the stack at 5000 K, held it at 3200 K for 4.5 ps, cooled it to 1400 K in 9 ps and then to 100 K, and relaxed it. r²SCAN in VASP at 420 eV (PAW, Γ point, dipole correction) then relaxed it for up to 12 steps, towards 0.12 eV/Å. Atoms tagged 0 stayed where the potentials put them, and those tagged 2 moved as one body. A threshold shift is the vacuum step of a blank, which is the same stack with a layer of HfO₂, less this stack's. The learned potential is poor for open 4f shells, so it melted Y in place of Gd, and only the DFT relaxation tells the two apart. There Gd is trivalent, with its 4f electrons held in the core, so their levels are left out of the gap. Our DFT code has no PAW file of Eu, Gd or Yb with 4f in the core, so VASP calculated these cells. The undoped ones are our DFT code's. The blank's layer has as many cations as this one. What HSE06 adds to the blank is taken from a blank with eight. No cell was tested for whether bonds still join the silica to the hafnia.", "check_against_measurements": "At this dose the method failed its check. With La, Al and Y, mean shifts from the blank were 0.165 V off, where predicting no shift gives 0.166, though the three came out in the measured order. From the stack with no layer, which wasn't the check's zero, they were 0.05 V off. The measured values were interpolated or scaled from other doses, and the other elements and quantities are unchecked at this one. Measured with Gd alone, in other stacks: about −0.35 V from a cap of unknown dose, though +0.11 V without the gate's silicon overlayer (Caraveo-Frescas et al., Applied Physics Letters, 2012). Measured with Sc alone, in other stacks: −0.05 V for a whole film of its oxide, with fixed charge taken out (Adachi et al., ECS Transactions 11(4), 157, 2007).", "limits": "There is no silicon channel, gate metal or fixed charge, and the layer was put at the interface by hand. The potentials have no explicit long-range electrostatics. PET-MAD's energies favour large dipoles more than r²SCAN's do, so it probably exaggerates differences between layers. The slab's free faces can set its gap. The melt's height is fixed by an assumed volume for each oxide, which the added thickness mostly repeats.", "note": "This is one small glass. Its step scatters from glass to glass by 0.6 to 1.2 V, depending on the layer, so only the mean of many is a prediction. A state's shares are of its weight inside VASP's PAW spheres, and another division would give other shares.", "zero_of_the_shifts": "The blank only adds HfO₂ to HfO₂, which should shift nothing, yet its vacuum step lies 0.21 ± 0.05 V from that of the stack with no layer, for an unknown cause. So the zero of these shifts is unsure by about that much, and those from the blank were mostly more negative than the measured ones. This layer's mean shift is negative from the blank and positive from the stack with no layer, so the calculation doesn't show which way it moves a threshold.", "threshold_shift_of_all_cells_V": {"mean": -0.132, "standard_error": 0.083, "cells": 128, "mean_from_the_stack_with_no_layer": 0.081}, "r2SCAN": {"vacuum_step_hafnia_less_silica_eV": -1.093, "slab_gap_eV": 4.453, "highest_filled_state_shares": {"O": 0.93, "Si": 0.0, "Hf": 0.06, "Sc": 0.0, "Gd": 0.01}, "lowest_empty_state_shares": {"O": 0.14, "Si": 0.0, "Hf": 0.8, "Sc": 0.06, "Gd": 0.0}, "threshold_shift_V": -0.987, "largest_force_left_eV_per_angstrom": 0.111, "dopants": {"Gd": {"effective_coordination_number": 6.31, "oxygen_bond_angstrom": 2.317, "share_of_its_oxygens_on_Si": 0.25, "share_of_its_oxygens_on_Hf": 0.83}, "Sc": {"effective_coordination_number": 4.67, "oxygen_bond_angstrom": 2.056, "share_of_its_oxygens_on_Si": 0.1, "share_of_its_oxygens_on_Hf": 0.9}}, "Si_O_Si_bridges": 45, "oxygens_on_one_Si": 6, "O_O_bonds": 0}, "structure_from_the_learned_potentials": {"cell_angstrom": [10.5, 10.5, 28.0], "elements": "O O O O O Si O Si O O O O Si O Si O Si O Si O O O O Si O Si Si Si O Si O O O Si O Si Si O Si Si O O Si O O Si O Si O O O O O O O Si Si O O O O Si O O O O O O Si O O Si O Hf O O O O Hf Hf O O Hf O O Hf O O Hf O Hf O O O O O Hf O Hf O O O O O O O Hf O O O Hf Hf Hf O O Hf O Hf Hf O O O Hf Hf Hf O O O O O O Hf Hf Hf O O Hf O O O O O O Hf O O Sc O O Sc O Gd Gd O", "tags": "0001011101010110011000000001011011100000001011011100110001011111101111011222212112112211212122221211222212212112211212122211112221121112111112121111111111", "positions_angstrom": [[1.98, 3.914, 8.003], [7.871, 2.614, 8.121], [5.545, 5.747, 6.625], [4.998, 7.807, 10.45], [4.013, 0.08, 6.045], [2.76, 1.689, 11.256], [3.619, 5.621, 9.924], [0.872, 6.056, 11.476], [9.98, 6.447, 5.243], [9.686, 2.946, 12.931], [4.756, 4.007, 8.393], [7.744, 1.081, 12.098], [0.583, 4.335, 8.733], [6.807, 9.692, 10.147], [3.455, 7.19, 10.319], [0.914, 9.46, 8.983], [7.845, 2.907, 6.506], [1.235, 2.207, 11.567], [2.427, 9.903, 9.321], [8.814, 4.104, 5.985], [8.344, 1.584, 5.671], [6.611, 7.559, 8.302], [1.002, 4.284, 5.59], [5.262, 9.753, 6.661], [1.362, 9.98, 6.469], [8.335, 0.04, 6.193], [10.143, 5.045, 6.084], [0.817, 3.227, 12.729], [5.351, 8.254, 6.038], [5.597, 4.226, 12.664], [1.109, 4.805, 12.51], [2.798, 0.661, 8.297], [10.051, 6.878, 11.988], [8.042, 10.401, 10.957], [7.156, 3.604, 12.924], [9.176, 7.733, 5.882], [5.084, 4.227, 6.823], [10.095, 8.07, 7.178], [2.203, 3.553, 6.415], [0.196, 9.522, 7.534], [6.27, 3.27, 6.255], [4.989, 9.603, 8.248], [8.243, 2.643, 12.162], [9.394, 0.018, 7.448], [0.665, 5.236, 17.522], [4.206, 4.098, 9.894], [2.123, 1.965, 6.11], [6.109, 6.946, 13.873], [8.804, 9.178, 11.671], [5.275, 3.912, 11.114], [6.756, 10.362, 6.532], [8.835, 9.25, 5.264], [5.121, 8.224, 14.078], [3.555, 10.243, 17.237], [10.26, 2.956, 8.906], [2.582, 0.539, 6.697], [6.294, 7.138, 6.755], [2.966, 8.354, 9.287], [7.734, 7.048, 6.074], [7.652, 7.38, 13.34], [0.696, 5.252, 10.063], [9.068, 7.981, 12.757], [8.364, 3.192, 10.651], [3.574, 1.659, 12.627], [2.677, 0.147, 10.728], [10.331, 5.324, 7.686], [3.25, 2.815, 10.185], [2.201, 7.043, 11.407], [8.854, 2.328, 9.362], [5.612, 5.844, 12.737], [3.7, 4.014, 6.007], [5.856, 8.652, 9.316], [3.95, 2.56, 16.683], [1.866, 7.369, 21.229], [5.364, 0.686, 22.757], [0.116, 0.999, 20.93], [5.363, 3.493, 22.694], [8.848, 4.797, 18.802], [8.867, 2.119, 21.224], [3.856, 8.869, 18.648], [4.875, 0.589, 15.2], [1.864, 0.686, 22.752], [3.705, 3.621, 18.455], [2.292, 0.02, 14.767], [5.368, 8.746, 22.703], [5.367, 7.37, 21.233], [2.181, 7.956, 15.349], [1.909, 7.975, 18.832], [3.617, 10.035, 22.328], [10.42, 10.287, 16.881], [0.118, 10.037, 22.326], [5.434, 10.11, 18.934], [3.616, 1.0, 20.936], [8.866, 5.934, 22.754], [5.361, 5.932, 22.756], [7.12, 8.778, 20.751], [0.681, 9.266, 15.318], [0.116, 6.252, 20.934], [7.154, 8.974, 18.585], [7.028, 4.92, 17.08], [1.864, 5.933, 22.75], [3.616, 6.253, 20.934], [1.862, 3.493, 22.689], [7.115, 6.254, 20.941], [10.405, 2.464, 17.082], [3.609, 3.523, 20.739], [0.113, 4.782, 22.319], [5.376, 7.533, 19.105], [0.116, 8.773, 20.748], [7.051, 10.366, 17.031], [8.751, 1.109, 17.257], [3.612, 4.783, 22.32], [5.365, 2.119, 21.227], [7.122, 7.555, 17.202], [4.889, 3.512, 13.96], [7.117, 10.036, 22.332], [8.788, 2.272, 19.054], [1.865, 2.118, 21.221], [7.11, 3.706, 18.689], [1.869, 8.744, 22.698], [8.864, 3.495, 22.693], [0.111, 3.524, 20.736], [0.06, 3.677, 18.627], [3.873, 9.214, 15.324], [10.408, 8.896, 18.549], [8.969, 7.608, 19.058], [7.114, 3.527, 20.741], [7.116, 1.004, 20.943], [8.868, 8.745, 22.706], [3.473, 5.339, 17.348], [0.077, 7.787, 16.815], [7.114, 4.784, 22.325], [3.505, 1.93, 14.597], [5.489, 6.255, 17.332], [6.92, 2.38, 17.13], [8.871, 0.687, 22.754], [5.308, 0.975, 17.345], [1.919, 2.823, 19.066], [5.239, 2.268, 19.046], [5.377, 4.821, 18.88], [8.845, 10.136, 18.825], [3.624, 8.777, 20.747], [9.034, 4.693, 15.36], [8.867, 7.372, 21.234], [6.034, 6.036, 15.214], [1.476, 2.852, 14.181], [1.983, 6.684, 17.054], [8.611, 1.887, 15.302], [9.913, 8.648, 13.97], [10.127, 3.101, 15.254], [4.158, 7.83, 16.884], [8.942, 6.165, 17.071], [7.06, 3.692, 15.297], [8.901, 0.782, 9.875]]}, "structure_after_r2SCAN": {"cell_angstrom": [10.5, 10.5, 28.0], "elements": "O O O O O Si O Si O O O O Si O Si O Si O Si O O O O Si O Si Si Si O Si O O O Si O Si Si O Si Si O O Si O O Si O Si O O O O O O O Si Si O O O O Si O O O O O O Si O O Si O Hf O O O O Hf Hf O O Hf O O Hf O O Hf O Hf O O O O O Hf O Hf O O O O O O O Hf O O O Hf Hf Hf O O Hf O Hf Hf O O O Hf Hf Hf O O O O O O Hf Hf Hf O O Hf O O O O O O Hf O O Sc O O Sc O Gd Gd O", "tags": "0001011101010110011000000001011011100000001011011100110001011111101111011222212112112211212122221211222212212112211212122211112221121112111112121111111111", "positions_angstrom": [[1.98, 3.914, 8.003], [7.871, 2.614, 8.121], [5.545, 5.747, 6.625], [4.998, 7.834, 10.443], [4.013, 0.08, 6.045], [2.861, 1.66, 11.254], [3.644, 5.62, 9.933], [0.924, 6.057, 11.466], [9.98, 6.447, 5.243], [9.781, 2.944, 12.878], [4.756, 4.007, 8.393], [7.815, 1.079, 12.1], [0.583, 4.335, 8.733], [6.837, 9.69, 10.153], [3.474, 7.194, 10.295], [0.914, 9.46, 8.983], [7.845, 2.907, 6.506], [1.327, 2.175, 11.536], [2.439, 9.888, 9.313], [8.814, 4.104, 5.985], [8.344, 1.584, 5.671], [6.611, 7.559, 8.302], [1.002, 4.284, 5.59], [5.262, 9.753, 6.661], [1.362, 9.98, 6.469], [8.335, 0.04, 6.193], [10.143, 5.045, 6.084], [0.914, 3.212, 12.68], [5.351, 8.254, 6.038], [5.712, 4.292, 12.633], [1.194, 4.793, 12.47], [2.798, 0.661, 8.297], [10.128, 6.886, 12.002], [8.085, 10.4, 10.95], [7.247, 3.621, 12.896], [9.176, 7.733, 5.882], [5.084, 4.227, 6.823], [10.095, 8.07, 7.178], [2.203, 3.553, 6.415], [0.196, 9.522, 7.534], [6.27, 3.27, 6.255], [4.989, 9.603, 8.248], [8.32, 2.642, 12.151], [9.394, 0.018, 7.448], [0.893, 5.33, 17.422], [4.254, 4.106, 9.903], [2.123, 1.965, 6.11], [6.254, 7.031, 13.857], [8.89, 9.183, 11.621], [5.354, 3.979, 11.096], [6.756, 10.362, 6.532], [8.835, 9.25, 5.264], [5.274, 8.317, 14.026], [3.766, 10.362, 17.186], [10.26, 2.956, 8.906], [2.582, 0.539, 6.697], [6.294, 7.138, 6.755], [2.964, 8.33, 9.239], [7.734, 7.048, 6.074], [7.801, 7.466, 13.383], [0.708, 5.261, 10.054], [9.201, 8.04, 12.749], [8.383, 3.196, 10.639], [3.687, 1.646, 12.617], [2.756, 0.117, 10.718], [10.331, 5.324, 7.686], [3.344, 2.799, 10.196], [2.239, 7.054, 11.396], [8.858, 2.329, 9.354], [5.798, 5.908, 12.724], [3.7, 4.014, 6.007], [5.875, 8.665, 9.318], [4.19, 2.686, 16.634], [2.102, 7.53, 21.155], [5.6, 0.847, 22.683], [0.352, 1.161, 20.857], [5.599, 3.654, 22.621], [9.09, 4.92, 18.732], [9.103, 2.28, 21.15], [4.077, 8.996, 18.591], [5.062, 0.688, 15.155], [2.1, 0.848, 22.678], [3.948, 3.742, 18.412], [2.469, 0.122, 14.755], [5.604, 8.907, 22.629], [5.603, 7.531, 21.16], [2.383, 8.075, 15.273], [2.133, 8.102, 18.785], [3.853, 10.196, 22.254], [10.632, 10.404, 16.813], [0.354, 10.198, 22.253], [5.654, 10.233, 18.859], [3.852, 1.162, 20.863], [9.103, 6.095, 22.68], [5.598, 6.094, 22.683], [7.356, 8.939, 20.678], [0.869, 9.364, 15.259], [0.352, 6.414, 20.861], [7.38, 9.105, 18.525], [7.236, 5.049, 17.041], [2.101, 6.094, 22.676], [3.852, 6.414, 20.86], [2.098, 3.654, 22.616], [7.352, 6.415, 20.868], [10.595, 2.579, 17.032], [3.846, 3.684, 20.666], [0.35, 4.943, 22.245], [5.597, 7.673, 19.048], [0.352, 8.934, 20.675], [7.274, 10.487, 16.986], [8.967, 1.224, 17.224], [3.848, 4.944, 22.247], [5.601, 2.28, 21.154], [7.33, 7.68, 17.157], [4.958, 3.593, 13.903], [7.353, 10.197, 22.259], [9.025, 2.412, 19.007], [2.101, 2.279, 21.147], [7.352, 3.842, 18.639], [2.105, 8.905, 22.624], [9.101, 3.656, 22.619], [0.347, 3.685, 20.662], [0.292, 3.796, 18.558], [4.058, 9.319, 15.285], [10.63, 9.026, 18.49], [9.196, 7.761, 18.999], [7.35, 3.688, 20.668], [7.352, 1.165, 20.869], [9.104, 8.906, 22.632], [3.704, 5.466, 17.34], [0.321, 7.925, 16.758], [7.35, 4.945, 22.252], [3.661, 1.992, 14.576], [5.702, 6.379, 17.305], [7.151, 2.482, 17.125], [9.107, 0.848, 22.68], [5.532, 1.086, 17.296], [2.148, 2.955, 19.002], [5.458, 2.394, 18.99], [5.616, 4.943, 18.835], [9.07, 10.269, 18.763], [3.861, 8.938, 20.673], [9.173, 4.776, 15.263], [9.103, 7.534, 21.16], [6.152, 6.137, 15.205], [1.612, 2.868, 14.123], [2.219, 6.801, 16.981], [8.789, 1.959, 15.269], [10.101, 8.743, 13.906], [10.292, 3.192, 15.199], [4.363, 7.952, 16.832], [9.164, 6.28, 16.982], [7.182, 3.767, 15.277], [8.918, 0.785, 9.855]]}, "run_times": ["melt and quench of 2 cells with the learned potential PET-MAD, 64 runs (154 atoms): 2,725 to 5,747 s each on 4 vCPUs (AMD EPYC, Intel Xeon).", "r²SCAN relaxation in VASP, 128 runs (154 atoms): 889 to 4,118 s each on 16 vCPUs (AMD EPYC, Intel Xeon).", "HSE06 single point in VASP, 4 runs (154 atoms): 1,072 to 1,148 s each on 16 vCPUs (AMD EPYC, Intel Xeon)."]}